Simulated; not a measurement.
{"formula": "ZrRu4Zn2Ge", "space_group": "P4/mmm", "property": "magnetic ordering temperature, exchange couplings and magnons", "method": {"name": "r²SCAN linear response, with a classical Monte Carlo", "program": "The DFT code and UppASD 6.0.2"}, "notes": ["The spins are turned slightly, with all the electrons free to relax, and the energy is mapped on E = −Σ J e·e over pairs of unit vectors, so a positive J favours parallel spins.", "The Curie–Weiss temperature is much rougher than an ordering temperature, and can have the wrong sign where couplings compete.", "A coupling's neighbours are the number of such pairs that an atom of its first site has, on average."], "caution": "Some of these results are doubtful; see the notes after them.", "values": {"curie_temperature_K": 86, "mean_field_temperature_K": 121, "curie_weiss_temperature_K": 121, "model_keeps_the_order": true, "magnon_bandwidth_meV": 356, "spin_wave_stiffness_meV_Å2": 291, "exchange_stiffness_pJ_per_m": 1.2, "mean_spins_with_what_they_induce_μB": {"Ru": 0.29}, "chief_couplings": [{"pair": "Ru–Ru", "distance_Å": 2.83, "neighbours": 1, "J_meV": 8.4}, {"pair": "Ru–Ru", "distance_Å": 3.05, "neighbours": 4, "J_meV": 3.3}, {"pair": "Ru–Ru", "distance_Å": 3.34, "neighbours": 1, "J_meV": 0.7}, {"pair": "Ru–Ru", "distance_Å": 4.16, "neighbours": 4, "J_meV": 1.7}, {"pair": "Ru–Ru", "distance_Å": 4.32, "neighbours": 2, "J_meV": 0.4}, {"pair": "Ru–Ru", "distance_Å": 4.32, "neighbours": 2, "J_meV": -0.11}, {"pair": "Ru–Ru", "distance_Å": 5.46, "neighbours": 2, "J_meV": 0.9}, {"pair": "Ru–Ru", "distance_Å": 5.46, "neighbours": 2, "J_meV": 0.3}, {"pair": "Ru–Ru", "distance_Å": 6.17, "neighbours": 2, "J_meV": -0.4}]}, "structure": {"cell": {"a": 4.316, "c": 6.167}, "sites": [["Zr", "1a", 0, 0, 0], ["Ru", "4i", 0, 0.5, 0.2707], ["Zn", "1b", 0, 0, 0.5], ["Zn", "1c", 0.5, 0.5, 0], ["Ge", "1d", 0.5, 0.5, 0.5]], "relaxed_in": "r²SCAN", "starting_structure": "a calculated one from the Open Quantum Materials Database"}, "ground_state": {"method": "r²SCAN", "program": "dft", "energy_above_hull_meV_per_atom": 98, "magnetic_order": "ferromagnetic", "kind_of_order_is_decided_in_this_method": false}, "notes_on_the_results": {"notes": ["In this calculation it is a metal.", "All of one atom's couplings add up to: Ru +31.4 meV. The model fades them out between 12 and 24 Å, and each sum is of the faded ones, though the chief couplings are given whole.", "In the model this order is stable against every small turn, so no spiral, canting or other order lies lower.", "Moments this small change their size as they turn, which the model leaves out, so the temperatures may be wrong by a factor of two or more.", "The magnons are from linear spin-wave theory without anisotropy. Their stiffness is the geometric mean of three principal values that run from 220 to 330 meV Å². The higher magnons would be broadened by the electrons' spin flips. The model holds these small moments at a fixed size, so its magnons may be far off.", "The response is on a k-mesh of 864 points, with a smearing of 0.1 eV.", "A metal's distant couplings converge slowly. In our test on 142 metals of up to 16 atoms, by the force theorem, a k-mesh 1.5 times as fine, with the couplings faded out by 36 Å, changed the mean-field temperature by a median 1%. It changed those stiffnesses and magnon speeds that we would give as values by a median 3%, and one in ten by over 14%, and it reversed the order's stability against small turns in 9 of the metals.", "The remaining notes are on the crystal's structure and ground state.", "The magnetic order is undecided, since the lowest states are too close to rank with confidence. DFT often gives a metal weak moments that the real one lacks, so this one's may not be real."]}, "run_times": {"this_property": ["r²SCAN single point (8 atoms, 150 k-points, spin-polarised, light settings): 9 s on 4 vCPUs (Intel Xeon).", "r²SCAN single point with exchange couplings (8 atoms, 864 k-points, spin-polarised): 15 min on 8 vCPUs (Intel Xeon).", "UppASD, classical Heisenberg Monte Carlo temperature scan with the model's ground state and spin waves (4 spins and 4,036 couplings per cell, supercells of some thousands of spins): 6.4 min on 4 vCPUs (AMD EPYC).", "Together these used 2.4 vCPU-hours."]}}